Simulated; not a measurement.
{"formula": "C14H15N5O4", "space_group": "P-1", "property": "orbital make-up of the electronic states", "method": {"name": "r²SCAN+rVV10, with Löwdin's projections of the states", "program": "our DFT code", "known_error": "In our tests on 61 crystals, our DFT code and VASP agreed within 0.05 eV on a centre and 1 point on a share nine times in ten, but another choice of orbitals often changes a share by 10 to 60% of itself, and typically moves a centre by 0.1 eV, or by 0.3 for an early metal's d and 0.7 for a metal's p."}, "notes": ["Our DFT code projects the states on free atoms' orbitals, made orthogonal by Löwdin's method, and our own script averages over energy, so counts and shares are approximate.", "A shell's centre is the mean energy of the middle 80% of its filled states, over all its element's atoms, and its marks are the means around their 10% and 90% points. Its count includes its share of the bonds, so a formally empty shell has one too.", "Energies are from the valence-band top, and states are counted down to −12 eV. A shell may have gaps between its marks, so its centre is a mean and needn't be a level. Weight in a distant band can pull a mark far out, and the centre too.", "The shares of the highest filled and the lowest empty state are means over any states that are degenerate with them. Those within 0.3 eV can differ, since a flatter band nearby can outweigh that state.", "The rest of the states lies in shells that aren't named, such as most elements' outer s, or in no orbital, as between the atoms."], "caution": "Some of these results are doubtful; see the notes after them.", "values": {"filled_shells": {"C 2p": {"electrons_per_atom": 2.7, "centre_eV": -5.85, "lower_mark_eV": -9.9, "upper_mark_eV": -1.9}, "H 1s": {"electrons_per_atom": 0.7, "centre_eV": -6.47, "lower_mark_eV": -10.3, "upper_mark_eV": -3.3}, "O 2p": {"electrons_per_atom": 4.4, "centre_eV": -4.65, "lower_mark_eV": -9.1, "upper_mark_eV": -2.2}, "N 2p": {"electrons_per_atom": 3.1, "centre_eV": -6.25, "lower_mark_eV": -10.9, "upper_mark_eV": -2.1}}, "shares_within_0.3_eV_of_the_valence_band_top_percent": {"C 2p": 57, "N 2p": 22, "O 2p": 19, "H 1s": 2, "the rest": 1}, "shares_within_0.3_eV_of_the_conduction_band_bottom_percent": {"O 2p": 43, "N 2p": 35, "C 2p": 18, "H 1s": 1, "the rest": 3}, "shares_of_the_highest_filled_state_percent": {"C 2p": 58, "N 2p": 23, "O 2p": 17, "H 1s": 1, "the rest": 1}, "shares_of_the_lowest_empty_state_percent": {"O 2p": 43, "N 2p": 36, "C 2p": 16, "H 1s": 1, "the rest": 4}}, "structure": {"cell": {"a": 4.273, "b": 12.724, "c": 13.041, "alpha": 84.15, "beta": 88.78, "gamma": 84.43}, "sites": [["C", "2i", 0.0459, 0.1578, 0.0234], ["C", "2i", 0.094, 0.5842, 0.3065], ["C", "2i", 0.1346, 0.2862, 0.264], ["C", "2i", 0.2966, 0.2331, 0.4903], ["C", "2i", 0.2787, 0.9298, 0.683], ["C", "2i", 0.2887, 0.2984, 0.9282], ["C", "2i", 0.3108, 0.6239, 0.2288], ["C", "2i", 0.3303, 0.9036, 0.5839], ["C", "2i", 0.351, 0.405, 0.9192], ["C", "2i", 0.3636, 0.1979, 0.3033], ["C", "2i", 0.3765, 0.7302, 0.219], ["C", "2i", 0.388, 0.3461, 0.4883], ["C", "2i", 0.4274, 0.2306, 0.8583], ["C", "2i", 0.4507, 0.5572, 0.158], ["H", "2i", 0.0274, 0.5038, 0.3035], ["H", "2i", 0.0439, 0.8705, 0.0454], ["H", "2i", 0.0817, 0.7096, 0.6899], ["H", "2i", 0.0412, 0.2357, 0.4867], ["H", "2i", 0.1276, 0.8482, 0.9146], ["H", "2i", 0.0823, 0.2793, 0.1839], ["H", "2i", 0.2385, 0.3606, 0.2687], ["H", "2i", 0.2652, 0.1113, 0.0477], ["H", "2i", 0.2434, 0.4565, 0.9739], ["H", "2i", 0.2301, 0.935, 0.5106], ["H", "2i", 0.266, 0.7835, 0.2716], ["H", "2i", 0.296, 0.4795, 0.564], ["H", "2i", 0.3668, 0.1885, 0.5634], ["H", "2i", 0.3853, 0.1478, 0.8644], ["H", "2i", 0.4006, 0.4749, 0.1626], ["O", "2i", 0.0334, 0.0276, 0.8035], ["O", "2i", 0.1163, 0.9402, 0.3558], ["O", "2i", 0.0933, 0.2682, 0.0055], ["O", "2i", 0.4141, 0.6179, 0.5729], ["N", "2i", 0.0253, 0.358, 0.6244], ["N", "2i", 0.0534, 0.0105, 0.7131], ["N", "2i", 0.2365, 0.4036, 0.5579], ["N", "2i", 0.4397, 0.1782, 0.4065], ["N", "2i", 0.467, 0.8678, 0.7521]], "relaxed_in": "r²SCAN+rVV10", "starting_structure": "a measured one from the Crystallography Open Database"}, "ground_state": {"method": "r²SCAN+rVV10", "program": "our DFT code", "energy_above_hull_meV_per_atom": 326, "magnetic_order": "none"}, "notes_on_the_results": {"notes": ["What a shell has below the lowest energy that is counted, as in the 2s bands of N, O and F, is left out, so its count can be short. That limit may run through a band here, so the marks and centres of H 1s and N 2p may depend on it.", "The remaining notes are on the crystal's structure and ground state.", "In our tests on crystals of molecules, so narrow a gap in r²SCAN+rVV10 was typically 25 to 40% narrower than HSE06's, which may itself be too narrow."]}, "run_times": {"this_property": ["Our DFT code, r²SCAN+rVV10 single point with density of states (76 atoms, 54 k-points, 325-point k-mesh for the density of states): 2.9 min on 16 vCPUs (AMD EPYC)."]}}